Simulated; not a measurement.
{"formula": "YbZnSn", "space_group": "P6_3mc", "property": "orbital make-up of the electronic states", "method": {"name": "r²SCAN, with Löwdin's projections of the states", "program": "our DFT code", "known_error": "In our tests on 61 crystals, our DFT code and VASP agreed within 0.05 eV on a centre and 1 point on a share nine times in ten, but another choice of orbitals often changes a share by 10 to 60% of itself, and typically moves a centre by 0.1 eV, or by 0.3 for an early metal's d and 0.7 for a metal's p."}, "notes": ["Our DFT code projects the states on free atoms' orbitals, made orthogonal by Löwdin's method, and our own script averages over energy, so counts and shares are approximate.", "A shell's centre is the mean energy of the middle 80% of its filled states, over all its element's atoms, and its marks are the means around their 10% and 90% points. Its count includes its share of the bonds, so a formally empty shell has one too.", "In our tests against measurement (in arXiv:1505.05245 and arXiv:2007.11150), r²SCAN put the d states of Zn and Cd 1.6 to 3.2 eV too high.", "Energies are from the Fermi level, and states are counted down to −12 eV, or −17 for Yb 5d, Zn 3d, Sn 5s and Sn 5p. A shell may have gaps between its marks, so its centre is a mean and needn't be a level. Weight in a distant band can pull a mark far out, and the centre too.", "Densities of states are of both spins, and are converged to about 5%, except beside narrow peaks and in dips. Those at the Fermi level are averaged over about 0.1 eV, so beside a steep edge they take in its tail.", "The rest of the states lies in shells that aren't named, such as most elements' outer s, or in no orbital, as between the atoms. Most metals' empty p shells aren't projected on, so their neighbours' counts and shares take in part of that weight.", "The d shell of Yb is wide enough to take in part of the neighbours' states, so its weight in the filled states and at the Fermi level can be too high.", "These states are calculated without spin–orbit coupling, which would split Sn 5p and Yb 4f.", "The remaining notes are on the crystal's structure and ground state.", "r²SCAN binds trivalent Yb too weakly, by about 0.6 eV for each Yb atom beyond its usual error, and divalent YbCl₂ by 0.4, in our tests against measurement. It also puts Yb's filled 4f levels too high, which narrows the gap of a compound of divalent Yb or closes it."], "caution": "The crystal's structure or ground state is in some doubt; see the notes after the results.", "values": {"filled_shells": {"Yb 5d": {"electrons_per_atom": 2.1, "centre_eV": -3.72, "lower_mark_eV": -8.5, "upper_mark_eV": -0.8}, "Yb 4f": {"electrons_per_atom": 13.8, "centre_eV": -0.31, "lower_mark_eV": -0.4, "upper_mark_eV": -0.2}, "Zn 3d": {"electrons_per_atom": 9.9, "centre_eV": -7.91, "lower_mark_eV": -8.1, "upper_mark_eV": -7.7}, "Sn 5s": {"electrons_per_atom": 1.3, "centre_eV": -8.03, "lower_mark_eV": -9.4, "upper_mark_eV": -4.2}, "Sn 5p": {"electrons_per_atom": 3.3, "centre_eV": -2.78, "lower_mark_eV": -5.7, "upper_mark_eV": -1.2}}, "states_at_the_fermi_level_per_eV_per_atom": 0.3, "mean_states_per_eV_per_atom_in_ranges_from_the_fermi_level": {"−1.5 to 0 eV": 3.28, "−0.3 to 0 eV": null, "0 to 0.3 eV": 0.22, "0 to 1.5 eV": 0.41}, "shares_at_the_fermi_level_percent": {"Yb 4f": 55, "Yb 5d": 24, "Sn 5p": 13, "Sn 5s": 1, "Zn 3d": 1, "the rest": 7}, "states_at_the_fermi_level_per_eV_per_atom_of_its_element": {"Yb 5d": 0.22, "Yb 4f": 0.49, "Zn 3d": 0.005, "Sn 5s": 0.005, "Sn 5p": 0.11}}, "structure": {"cell": {"a": 4.626, "c": 7.368}, "sites": [["Yb", "2a", 0, 0, 0], ["Zn", "2b", "1/3", "2/3", 0.1885], ["Sn", "2b", "1/3", "2/3", 0.7751]], "relaxed_in": "r²SCAN", "starting_structure": "a measured one from the Crystallography Open Database"}, "ground_state": {"method": "r²SCAN", "program": "our DFT code", "energy_above_hull_meV_per_atom": 0, "magnetic_order": "none"}, "notes_on_the_results": {"notes": ["No value is given for the mean density of states from −0.3 to 0 eV, since the k-mesh may be too coarse for it.", "Within 1.5 eV of the Fermi level the density of states, per eV and atom and averaged over about 0.1 eV, is highest (21.76) at −0.30 eV. It stays above half of that from −0.42 to −0.23 eV. Within 1.5 eV of the Fermi level it is lowest (0.11) at −0.70 eV.", "The remaining notes are on the crystal's structure and ground state.", "Learned potentials relaxed some other structures of this formula and put them higher, and DFT didn't calculate them, so one may still be lower."]}, "run_times": {"this_property": ["Our DFT code, r²SCAN single point with density of states (6 atoms, 405 k-points, 2,304-point k-mesh for the density of states): 59 s on 4 vCPUs (AMD EPYC)."]}}